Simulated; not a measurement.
{"material": "YPb₃ on F-terminated diamond(111)", "family": "contacts to diamond", "design": {"semiconductor": "diamond", "face": "(111)", "contact": "YPb3", "termination": "F"}, "name": "YPb₃ on F-terminated diamond(111)", "semiconductor": "diamond", "semiconductor_face": "(111)", "contact": "YPb3", "contact_structure": "relaxed from COD 1522335", "contact_space_group": "Pm-3m", "spin": "none, so any magnetic order is left out", "terminating_element": "F", "segregated_element": null, "method": "Periodic cells of alternating semiconductor and contact, each with two interfaces and its own orientation of the contact, which takes the strain. The learned potential PET-MAD chose each cell's endings and arrangement. Our DFT code then relaxed all but the semiconductor's middle in r²SCAN (PAW, 480 eV). A barrier joins r²SCAN's Fermi level to the bulk's HSE06 band edges through the electrostatic potential in that middle, with spin–orbit coupling in the valence edge. It and the interface energy are means of the cell's two interfaces. The interface energy is against the bulk semiconductor and the strained contact, whose strain energy is the learned potential's, at the chemical potentials given, which are in the middle of any range that is left free, and against the pure element for any added atoms. That with no reservoir has each cell at the potentials that favour it least, of those that the two crystals allow. A relaxation has settled once its forces are under 0.12 eV/Å and the next step promises under 0.03 eV, or once they are under 0.35 eV/Å and two steps have gained under 0.03 eV.", "check_against_measurements": {"summary": "This method failed its comparison with measurements on such contacts. Against published hole barriers of 38 contacts on bare or terminated diamond, it was 0.62 eV off (root mean square), and 0.31 eV too high on average. The difference between two contacts or terminations was 0.66 eV off, which ties with the 0.67 eV of predicting none. Compounds and interface energies are unchecked. That comparison came before terminated faces were made to keep their order, and a rerun of most of those cases was no better. The calculated gap is 5.30 eV, against a measured 5.47 (as quoted by Baumann and Nemanich, Journal of Applied Physics 83, 2072, 1998). So these values are this method's, and aren't known to be a real contact's.", "properties": {}}, "notes": ["the interface energy includes the added atoms' binding, against their own gas or crystal, so it can be negative", "every interface is clean and at 0 K; the search lets the outer 3 to 4 Å of each crystal mix, which for a reactive metal can take up most or all of the contact, as that may be only 11 Å thick", "the search is short and can miss the lowest arrangement, and the barriers have no image lowering or band bending", "the k-mesh is shifted to leave out the zone's centre, so states at a band's very edge aren't sampled; a negative barrier means that the Fermi level lies in the band, and its size is rough", "VASP supplied the band edges' small steps from the k-mesh to the true extrema, and the spin–orbit shift", "each face has one terminating atom for each of its outer atoms, and the search favoured arrangements that keep that layer on it under the contact"], "caution": "Some of these results are doubtful; see the notes after them.", "electron_barrier_eV": 0.3, "hole_barrier_eV": 5.0, "hse06_band_gap_eV": 5.3, "interface_energy_J_per_m2": -5.4, "interface_energy_with_no_reservoir_J_per_m2": -5.4, "values_are": "means over the cells", "cells_without_a_result": 0, "barrier_standard_error_eV": 0.16, "barrier_standard_error_is": "from the 0.23 eV by which such a contact's cells usually scatter", "chemical_potentials_against_the_elements_eV": {"C": 0.0, "Y": -0.75, "Pb": -0.25}, "cells": [{"contact_face": "(111)", "contact_strains_percent": [-3.1, -3.1], "area_angstrom2": 38.4, "formula": "C140F14Pb15Y5", "electron_barrier_eV": 0.31, "hole_barrier_eV": 4.99, "interface_energy_J_per_m2": -5.4, "k_mesh": [6, 6, 1], "largest_force_eV_per_angstrom": 0.178, "relaxation_settled": true, "thickest_mixed_layer_angstrom": 0.0, "contact_atoms": 20, "contact_atoms_over_3.6_angstrom_from_the_semiconductors": 20, "structure_from_the_learned_potential": {"lattice_angstrom": [[-1.259, 6.541, 0.0], [-5.035, -4.361, 0.0], [-0.018, 2.852, 39.167]], "species": ["Y", "Pb", "Pb", "Pb", "Pb", "Pb", "Pb", "Y", "F", "F", "F", "F", "F", "F", "F", "C", "C", "C", "C", "C", "C", "C", "C", "C", "C", "C", "C", "C", "C", "C", "C", "C", "C", "C", "C", "C", "C", "C", "C", "C", "C", "C", "C", "C", "C", "C", "C", "C", "C", "C", "C", "C", "C", "C", "C", "C", "C", "C", "C", "C", "C", "C", "C", "C", "C", "C", "C", "C", "C", "C", "C", "C", "C", "C", "C", "C", "C", "C", "C", "C", "C", "C", "C", "C", "C", "C", "C", "C", "C", "C", "C", "C", "C", "C", "C", "C", "C", "C", "C", "C", "C", "C", "C", "C", "C", "C", "C", "C", "C", "C", "C", "C", "C", "C", "C", "C", "C", "C", "C", "C", "C", "C", "C", "C", "C", "C", "C", "C", "C", "C", "C", "C", "C", "C", "C", "C", "C", "C", "C", "C", "C", "C", "C", "C", "C", "C", "C", "C", "C", "C", "C", "C", "C", "C", "C", "F", "F", "F", "F", "F", "F", "F", "Y", "Pb", "Pb", "Pb", "Pb", "Pb", "Pb", "Y", "Pb", "Pb", "Y", "Pb"], "cartesian_positions_angstrom": [[-1.264, 5.1, -17.961], [-0.654, 1.829, -17.586], [-3.776, 2.907, -17.581], [-3.143, -0.336, -17.585], [-5.708, 2.519, -14.846], [-3.102, 4.706, -14.846], [-5.031, -0.68, -14.844], [-2.525, 1.456, -13.87], [-1.258, 2.175, -11.928], [-2.516, 0.007, -11.919], [-3.786, 2.187, -11.924], [-3.782, -2.181, -11.901], [-2.514, 4.354, -11.906], [-5.032, 0.008, -11.9], [-0.007, -0.007, -11.898], [-3.781, -2.176, -10.518], [-2.518, 4.364, -10.515], [-5.044, 0.003, -10.51], [-1.261, 2.179, -10.498], [-0.005, 0.0, -10.507], [-2.521, 0.006, -10.491], [-3.78, 2.182, -10.493], [-2.519, 2.912, -10.025], [-5.037, -1.451, -10.026], [-1.261, 0.727, -10.019], [-2.52, -1.454, -10.028], [-5.042, 2.913, -10.024], [-3.785, 0.727, -10.02], [-1.263, 5.09, -10.018], [-5.036, -1.452, -8.475], [-1.265, 0.729, -8.467], [-1.264, 5.087, -8.472], [-2.52, -1.451, -8.472], [-2.516, 2.906, -8.469], [-5.034, 2.906, -8.466], [-3.78, 0.729, -8.464], [-1.26, -0.725, -7.957], [-3.778, -0.725, -7.959], [-5.041, 1.45, -7.958], [-5.04, -2.905, -7.959], [-3.775, 3.634, -7.959], [-1.258, 3.634, -7.954], [-2.521, 1.454, -7.957], [-1.262, -0.726, -6.417], [-3.782, -0.728, -6.416], [-3.78, 3.637, -6.417], [-5.043, 1.453, -6.418], [-5.038, -2.906, -6.415], [-2.523, 1.456, -6.418], [-1.262, 3.633, -6.417], [-2.52, 4.362, -5.91], [-3.779, -2.182, -5.906], [-3.784, 2.182, -5.909], [-2.52, 0.001, -5.905], [-1.263, 6.544, -5.906], [-5.041, -0.002, -5.903], [-1.263, 2.181, -5.908], [-3.778, -2.182, -4.369], [-3.78, 2.179, -4.371], [-2.519, 4.361, -4.369], [-6.297, 2.181, -4.368], [-1.26, 2.18, -4.369], [-2.52, 0.001, -4.363], [-5.036, 0.002, -4.364], [-5.038, -1.454, -3.851], [-1.262, 5.089, -3.851], [-3.78, 0.729, -3.849], [-5.037, 2.907, -3.85], [-1.259, 0.728, -3.848], [-2.522, 2.906, -3.852], [-2.519, -1.454, -3.852], [-5.036, -1.454, -2.313], [-1.259, 5.088, -2.313], [-3.777, 0.727, -2.313], [-5.036, 2.907, -2.313], [-1.259, 0.727, -2.313], [-2.518, 2.907, -2.313], [-2.518, -1.454, -2.313], [-3.777, -0.727, -1.799], [-5.036, 1.454, -1.799], [-2.518, 1.454, -1.799], [-3.777, 3.634, -1.799], [-5.036, -2.907, -1.799], [-1.259, 3.634, -1.799], [-1.259, -0.727, -1.799], [-3.777, -0.727, -0.257], [-5.036, 1.454, -0.257], [-2.518, 1.454, -0.257], [-3.777, 3.634, -0.257], [-5.036, -2.907, -0.257], [-1.259, 3.634, -0.257], [-1.259, -0.727, -0.257], [-2.518, 0.0, 0.257], [-3.777, 2.18, 0.257], [-1.259, 2.18, 0.257], [-2.518, 4.361, 0.257], [-3.777, -2.18, 0.257], [-5.036, 0.0, 0.257], [-1.259, 6.541, 0.257], [-2.518, 0.0, 1.799], [-3.777, 2.18, 1.799], [-1.259, 2.18, 1.799], [-2.518, 4.361, 1.799], [-3.777, -2.18, 1.799], [-5.036, 0.0, 1.799], [-1.259, 6.541, 1.799], [-1.259, 0.727, 2.313], [-2.518, 2.907, 2.313], [-5.036, -1.454, 2.313], [-1.259, 5.088, 2.313], [-2.518, -1.454, 2.313], [-3.777, 0.727, 2.313], [-5.036, 2.907, 2.313], [-1.26, 0.724, 3.852], [-2.514, 2.908, 3.852], [-5.038, -1.452, 3.849], [-1.258, 5.087, 3.852], [-2.519, -1.452, 3.85], [-3.777, 0.726, 3.849], [-5.034, 2.911, 3.85], [-1.259, -0.729, 4.358], [-5.036, -2.906, 4.357], [-3.775, 3.636, 4.358], [-1.257, 3.634, 4.363], [-2.517, 1.454, 4.359], [-5.035, 1.456, 4.36], [-3.779, -0.728, 4.359], [-5.036, -2.906, 5.897], [-1.256, -0.728, 5.898], [-3.772, 3.634, 5.899], [-5.034, 1.455, 5.904], [-1.256, 3.636, 5.901], [-2.519, 1.455, 5.9], [-3.776, -0.723, 5.901], [-5.034, 0.0, 6.416], [-2.514, 4.361, 6.411], [0.0, 0.003, 6.407], [-3.776, -2.179, 6.402], [-3.777, 2.181, 6.412], [-2.514, 0.001, 6.406], [-1.259, 2.18, 6.404], [-2.517, 4.364, 7.956], [-5.034, 0.003, 7.967], [-3.776, 2.182, 7.962], [-2.52, 0.002, 7.959], [-6.294, 2.175, 7.961], [-1.263, 2.18, 7.959], [-3.776, -2.179, 7.957], [-5.038, -1.456, 8.432], [-1.255, 0.727, 8.437], [-5.037, 2.909, 8.431], [-1.261, 5.085, 8.455], [-2.518, 2.91, 8.445], [-2.517, -1.452, 8.447], [-3.776, 0.732, 8.458], [-1.258, 5.096, 9.845], [-2.506, 2.908, 9.836], [-2.522, -1.46, 9.839], [-3.766, 0.726, 9.843], [-1.25, 0.721, 9.864], [-5.04, -1.456, 9.859], [-5.027, 2.913, 9.86], [-5.034, -2.91, 11.807], [-5.707, 0.391, 12.773], [-2.516, -0.779, 12.772], [-3.1, 2.566, 12.782], [-4.42, -1.126, 15.511], [-5.055, 2.175, 15.514], [-1.878, 1.068, 15.514], [-2.527, 4.335, 15.898], [-3.162, -2.585, 18.553], [-0.64, -0.404, 18.55], [-3.791, 0.686, 18.541], [-1.274, 2.866, 18.549]]}, "structure_relaxed_in_r2scan": {"lattice_angstrom": [[-1.259, 6.541, 0.0], [-5.035, -4.361, 0.0], [0.004, 2.936, 40.508]], "species": ["Y", "Pb", "Pb", "Pb", "Pb", "Pb", "Pb", "Y", "F", "F", "F", "F", "F", "F", "F", "C", "C", "C", "C", "C", "C", "C", "C", "C", "C", "C", "C", "C", "C", "C", "C", "C", "C", "C", "C", "C", "C", "C", "C", "C", "C", "C", "C", "C", "C", "C", "C", "C", "C", "C", "C", "C", "C", "C", "C", "C", "C", "C", "C", "C", "C", "C", "C", "C", "C", "C", "C", "C", "C", "C", "C", "C", "C", "C", "C", "C", "C", "C", "C", "C", "C", "C", "C", "C", "C", "C", "C", "C", "C", "C", "C", "C", "C", "C", "C", "C", "C", "C", "C", "C", "C", "C", "C", "C", "C", "C", "C", "C", "C", "C", "C", "C", "C", "C", "C", "C", "C", "C", "C", "C", "C", "C", "C", "C", "C", "C", "C", "C", "C", "C", "C", "C", "C", "C", "C", "C", "C", "C", "C", "C", "C", "C", "C", "C", "C", "C", "C", "C", "C", "C", "C", "C", "C", "C", "C", "F", "F", "F", "F", "F", "F", "F", "Y", "Pb", "Pb", "Pb", "Pb", "Pb", "Pb", "Y", "Pb", "Pb", "Y", "Pb"], "cartesian_positions_angstrom": [[-1.225, 5.191, -18.524], [-0.562, 1.923, -18.43], [-3.768, 3.032, -18.433], [-3.131, -0.315, -18.454], [-5.682, 2.506, -15.469], [-3.105, 4.678, -15.436], [-5.111, -0.735, -15.435], [-2.546, 1.387, -15.855], [-1.251, 2.18, -11.897], [-2.512, -0.0, -11.891], [-3.781, 2.18, -11.891], [-3.779, -2.176, -11.889], [-2.516, 4.355, -11.888], [-5.028, -0.007, -11.887], [-0.005, 0.004, -11.884], [-3.774, -2.18, -10.53], [-2.515, 4.363, -10.529], [-5.033, 0.002, -10.528], [-1.258, 2.18, -10.53], [0.002, -0.001, -10.526], [-2.516, -0.001, -10.526], [-3.778, 2.181, -10.526], [-2.517, 2.908, -10.025], [-5.035, -1.454, -10.028], [-1.257, 0.726, -10.025], [-2.515, -1.454, -10.024], [-5.035, 2.909, -10.023], [-3.775, 0.727, -10.024], [-1.256, 5.088, -10.023], [-5.035, -1.454, -8.479], [-1.259, 0.727, -8.476], [-1.258, 5.089, -8.477], [-2.516, -1.452, -8.478], [-2.518, 2.906, -8.475], [-5.036, 2.907, -8.476], [-3.775, 0.726, -8.476], [-1.258, -0.727, -7.964], [-3.775, -0.728, -7.964], [-5.034, 1.454, -7.963], [-5.035, -2.907, -7.962], [-3.777, 3.635, -7.964], [-1.257, 3.635, -7.964], [-2.518, 1.453, -7.96], [-1.258, -0.725, -6.424], [-3.776, -0.727, -6.423], [-3.778, 3.635, -6.422], [-5.036, 1.454, -6.422], [-5.036, -2.907, -6.42], [-2.519, 1.454, -6.42], [-1.261, 3.635, -6.421], [-2.519, 4.363, -5.907], [-3.777, -2.18, -5.906], [-3.776, 2.181, -5.909], [-2.517, 0.001, -5.91], [-1.258, 6.541, -5.908], [-5.035, -0.0, -5.909], [-1.26, 2.18, -5.909], [-3.777, -2.18, -4.365], [-3.779, 2.183, -4.368], [-2.52, 4.364, -4.366], [-6.291, 2.18, -4.367], [-1.258, 2.182, -4.367], [-2.519, -0.003, -4.369], [-5.037, -0.002, -4.368], [-5.035, -1.455, -3.852], [-1.258, 5.087, -3.853], [-3.777, 0.728, -3.856], [-5.035, 2.909, -3.852], [-1.258, 0.726, -3.857], [-2.518, 2.909, -3.855], [-2.519, -1.454, -3.851], [-5.036, -1.454, -2.313], [-1.259, 5.088, -2.313], [-3.777, 0.727, -2.313], [-5.036, 2.907, -2.313], [-1.259, 0.727, -2.313], [-2.518, 2.907, -2.313], [-2.518, -1.454, -2.313], [-3.777, -0.727, -1.799], [-5.036, 1.454, -1.799], [-2.518, 1.454, -1.799], [-3.777, 3.634, -1.799], [-5.036, -2.907, -1.799], [-1.259, 3.634, -1.799], [-1.259, -0.727, -1.799], [-3.777, -0.727, -0.257], [-5.036, 1.454, -0.257], [-2.518, 1.454, -0.257], [-3.777, 3.634, -0.257], [-5.036, -2.907, -0.257], [-1.259, 3.634, -0.257], [-1.259, -0.727, -0.257], [-2.518, 0.0, 0.257], [-3.777, 2.18, 0.257], [-1.259, 2.18, 0.257], [-2.518, 4.361, 0.257], [-3.777, -2.18, 0.257], [-5.036, 0.0, 0.257], [-1.259, 6.541, 0.257], [-2.518, 0.0, 1.799], [-3.777, 2.18, 1.799], [-1.259, 2.18, 1.799], [-2.518, 4.361, 1.799], [-3.777, -2.18, 1.799], [-5.036, 0.0, 1.799], [-1.259, 6.541, 1.799], [-1.259, 0.727, 2.313], [-2.518, 2.907, 2.313], [-5.036, -1.454, 2.313], [-1.259, 5.088, 2.313], [-2.518, -1.454, 2.313], [-3.777, 0.727, 2.313], [-5.036, 2.907, 2.313], [-1.259, 0.729, 3.854], [-2.518, 2.909, 3.852], [-5.034, -1.452, 3.855], [-1.258, 5.089, 3.851], [-2.518, -1.452, 3.851], [-3.777, 0.728, 3.854], [-5.036, 2.908, 3.855], [-1.258, -0.726, 4.363], [-5.036, -2.906, 4.367], [-3.775, 3.637, 4.366], [-1.26, 3.636, 4.365], [-2.518, 1.456, 4.365], [-5.036, 1.453, 4.366], [-3.774, -0.726, 4.367], [-5.034, -2.905, 5.906], [-1.257, -0.722, 5.905], [-3.779, 3.638, 5.907], [-5.035, 1.455, 5.907], [-1.257, 3.635, 5.907], [-2.518, 1.457, 5.907], [-3.776, -0.724, 5.908], [-5.034, 0.002, 6.421], [-2.517, 4.363, 6.421], [0.003, 0.004, 6.418], [-3.779, -2.178, 6.42], [-3.777, 2.183, 6.419], [-2.517, 0.003, 6.42], [-1.256, 2.18, 6.418], [-2.517, 4.363, 7.97], [-5.036, 0.003, 7.969], [-3.777, 2.183, 7.967], [-2.518, 0.004, 7.967], [-6.294, 2.184, 7.966], [-1.261, 2.182, 7.966], [-3.777, -2.177, 7.966], [-5.036, -1.452, 8.468], [-1.258, 0.729, 8.471], [-5.034, 2.91, 8.469], [-1.257, 5.092, 8.472], [-2.518, 2.908, 8.47], [-2.519, -1.45, 8.47], [-3.777, 0.73, 8.472], [-1.255, 5.095, 9.831], [-2.518, 2.909, 9.828], [-2.526, -1.45, 9.83], [-3.782, 0.733, 9.831], [-1.256, 0.731, 9.836], [-5.036, -1.44, 9.834], [-5.033, 2.91, 9.834], [-5.022, -2.86, 13.687], [-5.724, 0.387, 13.289], [-2.458, -0.742, 13.288], [-3.149, 2.554, 13.329], [-4.436, -1.167, 16.274], [-5.062, 2.034, 16.27], [-1.963, 0.959, 16.269], [-2.564, 4.233, 16.371], [-3.152, -2.544, 19.172], [-0.634, -0.365, 19.18], [-3.781, 0.725, 19.154], [-1.263, 2.908, 19.173]]}}, {"contact_face": "(111)", "contact_strains_percent": [-3.1, -3.1], "area_angstrom2": 38.4, "formula": "C140F14Pb15Y5", "electron_barrier_eV": 0.29, "hole_barrier_eV": 5.0, "interface_energy_J_per_m2": -5.4, "k_mesh": [6, 6, 1], "largest_force_eV_per_angstrom": 0.227, "relaxation_settled": true, "thickest_mixed_layer_angstrom": 0.0, "contact_atoms": 20, "contact_atoms_over_3.6_angstrom_from_the_semiconductors": 20, "structure_from_the_learned_potential": {"lattice_angstrom": [[-1.259, 6.541, 0.0], [-5.035, -4.361, 0.0], [-2.546, -1.449, 39.171]], "species": ["Y", "Pb", "Pb", "Pb", "Pb", "Pb", "Pb", "Y", "F", "F", "F", "F", "F", "F", "F", "C", "C", "C", "C", "C", "C", "C", "C", "C", "C", "C", "C", "C", "C", "C", "C", "C", "C", "C", "C", "C", "C", "C", "C", "C", "C", "C", "C", "C", "C", "C", "C", "C", "C", "C", "C", "C", "C", "C", "C", "C", "C", "C", "C", "C", "C", "C", "C", "C", "C", "C", "C", "C", "C", "C", "C", "C", "C", "C", "C", "C", "C", "C", "C", "C", "C", "C", "C", "C", "C", "C", "C", "C", "C", "C", "C", "C", "C", "C", "C", "C", "C", "C", "C", "C", "C", "C", "C", "C", "C", "C", "C", "C", "C", "C", "C", "C", "C", "C", "C", "C", "C", "C", "C", "C", "C", "C", "C", "C", "C", "C", "C", "C", "C", "C", "C", "C", "C", "C", "C", "C", "C", "C", "C", "C", "C", "C", "C", "C", "C", "C", "C", "C", "C", "C", "C", "C", "C", "C", "C", "F", "F", "F", "F", "F", "F", "F", "Y", "Pb", "Pb", "Pb", "Pb", "Pb", "Pb", "Y", "Y", "Pb", "Pb", "Pb"], "cartesian_positions_angstrom": [[-5.032, -2.907, -17.958], [-5.645, 0.362, -17.577], [-2.521, -0.713, -17.581], [-3.15, 2.529, -17.583], [-0.575, -0.328, -14.842], [-3.182, -2.501, -14.84], [-1.248, 2.866, -14.842], [-3.773, 0.738, -13.855], [-2.501, -0.004, -11.918], [-3.768, 2.19, -11.915], [-5.042, -0.002, -11.918], [-3.776, -2.176, -11.894], [-5.032, -4.36, -11.892], [-1.256, 2.176, -11.889], [-2.52, 4.358, -11.895], [-2.518, 4.361, -10.509], [-3.773, -2.18, -10.504], [-0.0, -0.002, -10.5], [-1.259, 2.179, -10.499], [-2.518, 0.001, -10.488], [-3.776, 2.179, -10.487], [-5.035, 0.005, -10.489], [-3.775, 0.726, -10.018], [-5.037, 2.909, -10.015], [-2.515, -1.456, -10.017], [-5.035, -1.456, -10.02], [-2.514, 2.909, -10.016], [-1.255, 0.727, -10.015], [-1.262, 5.087, -10.015], [-2.515, -1.452, -8.462], [-5.034, 2.907, -8.466], [-5.038, -1.454, -8.468], [-1.257, 0.722, -8.462], [-2.518, 2.907, -8.463], [-3.776, 0.725, -8.458], [-1.257, 5.082, -8.465], [-3.78, -0.73, -7.953], [-5.034, -2.907, -7.954], [-1.254, -0.729, -7.95], [-3.775, 3.633, -7.95], [-5.036, 1.454, -7.948], [-1.258, 3.631, -7.952], [-2.515, 1.453, -7.953], [-3.775, -0.725, -6.412], [-1.254, -0.729, -6.412], [-3.777, 3.631, -6.412], [-5.033, -2.91, -6.412], [-5.032, 1.45, -6.408], [-1.256, 3.633, -6.414], [-2.519, 1.453, -6.41], [-3.776, 2.179, -5.9], [0.005, -0.004, -5.899], [-2.518, 4.357, -5.899], [-2.513, -0.003, -5.901], [-3.774, -2.18, -5.9], [-1.257, 2.179, -5.901], [-5.033, -0.002, -5.901], [-3.772, -2.178, -4.359], [-2.514, -0.001, -4.36], [-3.776, 2.179, -4.363], [-6.294, 2.179, -4.358], [-2.517, 4.36, -4.359], [-5.035, -0.003, -4.363], [-1.257, 2.178, -4.36], [-5.034, -1.454, -3.849], [-1.257, 5.084, -3.849], [-3.775, 0.726, -3.854], [-5.032, 2.907, -3.848], [-1.256, 0.727, -3.847], [-2.517, 2.905, -3.851], [-2.514, -1.453, -3.847], [-5.036, -1.454, -2.313], [-1.259, 5.088, -2.313], [-3.777, 0.727, -2.313], [-5.036, 2.907, -2.313], [-1.259, 0.727, -2.313], [-2.518, 2.907, -2.313], [-2.518, -1.454, -2.313], [-3.777, -0.727, -1.799], [-5.036, 1.454, -1.799], [-2.518, 1.454, -1.799], [-3.777, 3.634, -1.799], [-5.036, -2.907, -1.799], [-1.259, 3.634, -1.799], [-1.259, -0.727, -1.799], [-3.777, -0.727, -0.257], [-5.036, 1.454, -0.257], [-2.518, 1.454, -0.257], [-3.777, 3.634, -0.257], [-5.036, -2.907, -0.257], [-1.259, 3.634, -0.257], [-1.259, -0.727, -0.257], [-2.518, 0.0, 0.257], [-3.777, 2.18, 0.257], [-1.259, 2.18, 0.257], [-2.518, 4.361, 0.257], [-3.777, -2.18, 0.257], [-5.036, 0.0, 0.257], [-1.259, 6.541, 0.257], [-2.518, 0.0, 1.799], [-3.777, 2.18, 1.799], [-1.259, 2.18, 1.799], [-2.518, 4.361, 1.799], [-3.777, -2.18, 1.799], [-5.036, 0.0, 1.799], [-1.259, 6.541, 1.799], [-1.259, 0.727, 2.313], [-2.518, 2.907, 2.313], [-5.036, -1.454, 2.313], [-1.259, 5.088, 2.313], [-2.518, -1.454, 2.313], [-3.777, 0.727, 2.313], [-5.036, 2.907, 2.313], [-1.258, 0.725, 3.848], [-2.519, 2.908, 3.85], [-5.033, -1.458, 3.85], [-1.255, 5.085, 3.85], [-2.518, -1.455, 3.85], [-3.775, 0.723, 3.85], [-5.034, 2.907, 3.849], [-1.258, -0.729, 4.361], [-1.257, 3.631, 4.362], [-2.517, 1.453, 4.359], [-5.036, -2.911, 4.365], [-3.775, -0.73, 4.362], [-3.777, 3.634, 4.363], [-5.033, 1.452, 4.36], [-1.259, -0.729, 5.905], [-2.518, 1.451, 5.902], [-1.259, 3.635, 5.905], [-5.035, -2.908, 5.908], [-3.775, -0.73, 5.904], [-3.774, 3.635, 5.904], [-5.033, 1.455, 5.903], [-5.034, -0.0, 6.414], [-2.517, -0.001, 6.412], [-3.774, -2.184, 6.416], [-1.259, 6.54, 6.418], [-2.517, 4.36, 6.414], [-1.26, 2.181, 6.416], [-3.774, 2.181, 6.417], [-5.037, 0.001, 7.965], [-3.776, -2.183, 7.965], [-1.254, 6.542, 7.967], [-1.253, 2.188, 7.966], [-2.512, 4.359, 7.96], [-2.514, 0.004, 7.967], [-3.775, 2.187, 7.966], [-2.514, -1.452, 8.431], [-3.774, 0.73, 8.435], [-1.256, 0.73, 8.437], [-5.033, 2.908, 8.458], [-5.028, -1.45, 8.454], [-1.259, 5.09, 8.451], [-2.514, 2.908, 8.454], [-5.031, 2.903, 9.84], [-1.274, 5.086, 9.84], [-5.026, -1.434, 9.843], [-2.506, 2.905, 9.844], [-2.515, -1.447, 9.861], [-3.77, 0.727, 9.863], [-1.256, 0.724, 9.863], [-2.523, 0.001, 11.808], [-3.108, 3.241, 12.785], [-5.036, -2.126, 12.783], [-5.721, 1.067, 12.783], [-3.154, -1.803, 15.52], [-3.787, 1.436, 15.522], [-0.666, 0.361, 15.523], [-1.278, 3.63, 15.906], [-5.06, 2.906, 18.551], [-1.911, 1.815, 18.561], [-4.428, -0.365, 18.556], [-2.541, 5.085, 18.558]]}, "structure_relaxed_in_r2scan": {"lattice_angstrom": [[-1.259, 6.541, 0.0], [-5.035, -4.361, 0.0], [-2.595, -1.567, 40.395]], "species": ["Y", "Pb", "Pb", "Pb", "Pb", "Pb", "Pb", "Y", "F", "F", "F", "F", "F", "F", "F", "C", "C", "C", "C", "C", "C", "C", "C", "C", "C", "C", "C", "C", "C", "C", "C", "C", "C", "C", "C", "C", "C", "C", "C", "C", "C", "C", "C", "C", "C", "C", "C", "C", "C", "C", "C", "C", "C", "C", "C", "C", "C", "C", "C", "C", "C", "C", "C", "C", "C", "C", "C", "C", "C", "C", "C", "C", "C", "C", "C", "C", "C", "C", "C", "C", "C", "C", "C", "C", "C", "C", "C", "C", "C", "C", "C", "C", "C", "C", "C", "C", "C", "C", "C", "C", "C", "C", "C", "C", "C", "C", "C", "C", "C", "C", "C", "C", "C", "C", "C", "C", "C", "C", "C", "C", "C", "C", "C", "C", "C", "C", "C", "C", "C", "C", "C", "C", "C", "C", "C", "C", "C", "C", "C", "C", "C", "C", "C", "C", "C", "C", "C", "C", "C", "C", "C", "C", "C", "C", "C", "F", "F", "F", "F", "F", "F", "F", "Y", "Pb", "Pb", "Pb", "Pb", "Pb", "Pb", "Y", "Y", "Pb", "Pb", "Pb"], "cartesian_positions_angstrom": [[-5.03, -3.013, -18.485], [-5.691, 0.264, -18.38], [-2.484, -0.845, -18.381], [-3.119, 2.505, -18.397], [-0.575, -0.322, -15.409], [-3.16, -2.5, -15.402], [-1.148, 2.912, -15.393], [-3.713, 0.791, -15.787], [-2.511, 0.002, -11.893], [-3.782, 2.18, -11.89], [-5.041, -0.0, -11.892], [-3.784, -2.189, -11.892], [-5.034, -4.364, -11.893], [-1.259, 2.176, -11.891], [-2.505, 4.375, -11.891], [-2.518, 4.362, -10.529], [-3.778, -2.181, -10.53], [-0.002, 0.002, -10.531], [-1.261, 2.178, -10.529], [-2.52, 0.001, -10.529], [-3.775, 2.184, -10.528], [-5.035, -0.002, -10.53], [-3.778, 0.729, -10.025], [-5.036, 2.906, -10.027], [-2.519, -1.454, -10.026], [-5.037, -1.457, -10.028], [-2.515, 2.909, -10.022], [-1.26, 0.725, -10.023], [-1.257, 5.089, -10.031], [-2.517, -1.456, -8.479], [-5.037, 2.91, -8.479], [-5.038, -1.45, -8.481], [-1.259, 0.727, -8.476], [-2.516, 2.904, -8.474], [-3.778, 0.723, -8.476], [-1.258, 5.09, -8.484], [-3.776, -0.731, -7.964], [-5.036, -2.904, -7.966], [-1.258, -0.728, -7.966], [-3.775, 3.631, -7.964], [-5.035, 1.456, -7.966], [-1.259, 3.638, -7.965], [-2.519, 1.45, -7.961], [-3.775, -0.729, -6.423], [-1.262, -0.725, -6.425], [-3.775, 3.633, -6.422], [-5.035, -2.908, -6.424], [-5.034, 1.454, -6.423], [-1.262, 3.634, -6.423], [-2.519, 1.455, -6.42], [-3.777, 2.18, -5.905], [-0.0, -0.002, -5.912], [-2.518, 4.364, -5.91], [-2.519, 0.001, -5.907], [-3.775, -2.182, -5.909], [-1.258, 2.18, -5.908], [-5.034, -0.002, -5.914], [-3.776, -2.179, -4.367], [-2.518, 0.0, -4.365], [-3.778, 2.182, -4.363], [-6.293, 2.179, -4.37], [-2.517, 4.36, -4.368], [-5.038, 0.0, -4.373], [-1.258, 2.18, -4.366], [-5.035, -1.452, -3.854], [-1.259, 5.087, -3.854], [-3.779, 0.726, -3.855], [-5.037, 2.909, -3.854], [-1.256, 0.725, -3.855], [-2.517, 2.907, -3.854], [-2.516, -1.454, -3.854], [-5.036, -1.454, -2.313], [-1.259, 5.088, -2.313], [-3.777, 0.727, -2.313], [-5.036, 2.907, -2.313], [-1.259, 0.727, -2.313], [-2.518, 2.907, -2.313], [-2.518, -1.454, -2.313], [-3.777, -0.727, -1.799], [-5.036, 1.454, -1.799], [-2.518, 1.454, -1.799], [-3.777, 3.634, -1.799], [-5.036, -2.907, -1.799], [-1.259, 3.634, -1.799], [-1.259, -0.727, -1.799], [-3.777, -0.727, -0.257], [-5.036, 1.454, -0.257], [-2.518, 1.454, -0.257], [-3.777, 3.634, -0.257], [-5.036, -2.907, -0.257], [-1.259, 3.634, -0.257], [-1.259, -0.727, -0.257], [-2.518, 0.0, 0.257], [-3.777, 2.18, 0.257], [-1.259, 2.18, 0.257], [-2.518, 4.361, 0.257], [-3.777, -2.18, 0.257], [-5.036, 0.0, 0.257], [-1.259, 6.541, 0.257], [-2.518, 0.0, 1.799], [-3.777, 2.18, 1.799], [-1.259, 2.18, 1.799], [-2.518, 4.361, 1.799], [-3.777, -2.18, 1.799], [-5.036, 0.0, 1.799], [-1.259, 6.541, 1.799], [-1.259, 0.727, 2.313], [-2.518, 2.907, 2.313], [-5.036, -1.454, 2.313], [-1.259, 5.088, 2.313], [-2.518, -1.454, 2.313], [-3.777, 0.727, 2.313], [-5.036, 2.907, 2.313], [-1.259, 0.727, 3.854], [-2.52, 2.909, 3.854], [-5.038, -1.454, 3.855], [-1.26, 5.087, 3.855], [-2.518, -1.454, 3.854], [-3.778, 0.725, 3.854], [-5.038, 2.907, 3.855], [-1.259, -0.726, 4.368], [-1.26, 3.634, 4.369], [-2.518, 1.454, 4.364], [-5.036, -2.907, 4.371], [-3.777, -0.729, 4.366], [-3.779, 3.633, 4.368], [-5.036, 1.453, 4.367], [-1.259, -0.729, 5.91], [-2.518, 1.454, 5.906], [-1.26, 3.636, 5.91], [-5.037, -2.907, 5.913], [-3.778, -0.725, 5.909], [-3.778, 3.632, 5.91], [-5.036, 1.456, 5.908], [-5.036, 0.002, 6.422], [-2.518, 0.0, 6.422], [-3.776, -2.179, 6.422], [-1.26, 6.54, 6.426], [-2.52, 4.359, 6.424], [-1.261, 2.181, 6.423], [-3.776, 2.178, 6.426], [-5.034, -0.002, 7.97], [-3.775, -2.182, 7.97], [-1.262, 6.542, 7.974], [-1.26, 2.184, 7.97], [-2.518, 4.359, 7.97], [-2.517, -0.001, 7.97], [-3.775, 2.18, 7.974], [-2.517, -1.454, 8.475], [-3.775, 0.725, 8.476], [-1.261, 0.73, 8.475], [-5.035, 2.905, 8.474], [-5.033, -1.456, 8.471], [-1.258, 5.086, 8.47], [-2.518, 2.907, 8.478], [-5.028, 2.895, 9.836], [-1.263, 5.092, 9.832], [-5.034, -1.453, 9.833], [-2.523, 2.898, 9.84], [-2.514, -1.453, 9.838], [-3.776, 0.733, 9.839], [-1.262, 0.729, 9.837], [-2.537, -0.091, 13.604], [-3.095, 3.202, 13.25], [-5.098, -2.215, 13.243], [-5.673, 1.025, 13.266], [-3.141, -1.81, 16.216], [-3.776, 1.532, 16.213], [-0.573, 0.426, 16.217], [-1.235, 3.695, 16.324], [-5.059, 2.842, 19.085], [-1.911, 1.75, 19.12], [-4.43, -0.431, 19.111], [-2.54, 5.019, 19.111]]}}], "notes_on_the_results": {"notes": ["at electron barriers under 0.36 eV the Fermi level is inside r²SCAN's own conduction band, whose electrons may hold the barrier up"]}, "run_times": ["structure search with the learned potential PET-MAD, 2 runs (174 atoms): 1,309 to 1,802 s each on 16 vCPUs (AMD EPYC).", "r²SCAN relaxation in our DFT code, 2 runs (174 atoms): 192 to 265 s each on 16 vCPUs (AMD EPYC).", "r²SCAN single point in our DFT code, 2 runs (174 atoms): 1,216 to 1,220 s each on 16 vCPUs (Intel Xeon)."]}